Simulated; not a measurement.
{"formula": "La4IrSi", "space_group": "P2_1/m", "property": "magnetic ground state among collinear orders", "method": {"name": "r²SCAN", "program": "dft", "known_error": "On metals with no moment on V to Ni or in an f shell in our tests, it told rightly whether a magnet has a net moment or is an antiferromagnet in 4 of 7, gave moments to 7 of 18 that have no magnetic order, and made weak magnets' moments several times too large. Its competing phases and elements may have used any of our builds. Put on one zero, their energies agreed within 0.13 meV per atom in nine of ten, but about one magnetic run in fifty ended in another state."}, "notes": ["The moments are spins alone, and a site's is that within a sphere whose radius is about 0.4 of its atom's shortest bond.", "A label such as La1 counts that element's sites, in the structure's order.", "The values with spin–orbit coupling rest on a further run, with no atom moved and the spins started along c. All the others leave it out.", "The polarisation is averaged over about 0.1 eV."], "caution": "Some of these results are doubtful; see the notes after them.", "values": {"magnetic_order": "ferromagnetic", "kind_of_order_is_decided_in_this_method": false, "net_moment_μB_per_formula_unit": 0.67, "magnetisation_T": 0.043, "site_moments_μB": {"La1": 0.05, "La2": 0.07}, "spin_polarisation_at_fermi_level_percent": 9, "with_spin_orbit": {"net_spin_moment_μB_per_formula_unit": 0.6}, "without_it_on_the_same_k_points": {"net_spin_moment_μB_per_formula_unit": 0.61}, "list_of_orders": [{"order": "parallel spins", "energy_meV_per_magnetic_atom": 0}, {"order": "no moments", "energy_meV_per_magnetic_atom": 6.6}]}, "structure": {"cell": {"a": 6.473, "b": 6.997, "c": 8.068, "beta": 91.33}, "sites": [["La", "2e", 0.0979, 0.25, 0.1003], ["La", "2e", 0.8639, 0.25, 0.5969], ["La", "4f", 0.4135, 0.5004, 0.7719], ["Ir", "2e", 0.7103, 0.25, 0.931], ["Si", "2e", 0.3112, 0.25, 0.4547]], "relaxed_in": "r²SCAN", "starting_structure": "a calculated one from the Alexandria database"}, "ground_state": {"method": "r²SCAN", "program": "dft", "energy_above_hull_meV_per_atom": 80}, "notes_on_the_results": {"notes": ["By their coarse meshes of k-points, the list's energies can be several meV off.", "The magnetic order is undecided, since a rougher run with opposed spins, which are slight within the atomic spheres, ended near or below parallel spins and wasn't followed up. The values are for the lowest of the other states. DFT often gives a metal weak moments that the real one lacks, so this one's may not be real.", "No state is clearly lower than this one, of those found from ten collinear starts. The list's distances and energies, per magnetic atom, are from rougher runs with fewer k-points, on the structure relaxed from parallel spins. With the two compared states relaxed and with the full k-points, the best other state lies 4.8 meV per magnetic atom higher. Most of the moment lies outside the spheres of the atoms that count as magnetic, so these energies aren't couplings between those atoms' spins. One rougher run, whose opposed spins are slight within the atomic spheres, ended 0.7 meV per magnetic atom above parallel spins, and isn't counted among the other states. So parallel spins may lead by less or not at all. The atoms that count as magnetic here are half of the La."]}}